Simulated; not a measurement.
{"material": "Ni(001) on HfSiO₄(100) (zircon structure)", "family": "metal films on oxides and halides", "design": {"metal": "Ni(001)", "substrate": "HfSiO4(100)"}, "interface": "Ni(001) on HfSiO₄(100) (zircon structure)", "metal_structure": "fcc", "model": "A clean film on a clean face, at 0 K. It is strained to a common cell with at least six of its atoms to a layer, and never to a smaller one or a multiple of that, even where the two lattices match, so it usually meets the face at many different sites. The work of adhesion is the work to part them, or twice the metal's surface energy if that is less. The contact angle follows from it by the Young–Dupré equation.", "method": "r²SCAN+rVV10 with PAW at 450 eV, in the DFT code. The learned potential PET-MAD searched for the face's reconstruction and the film's placing, and DFT relaxed the lowest that it found, with the ceramic's lower half held and the film's outer layers rigid. There is no dipole correction. Each material's crystal and surface energy, and an insulator's band edges, were calculated once beforehand, and aren't among this design's timed runs.", "check_against_measurements": {"summary": "The work of adhesion was compared with published wetting, mostly read at second hand (Harding 1970, Ogino 1973, Li 1992, Gladkikh 2015, and others). Nearly all is of liquid drops, whose works were divided by 0.78, the median ratio of the liquids' measured tensions to the calculated surface energies. On 46 pairs, changes were 0.73 J/m² off, against 0.84 for predicting none, but changes of substrate alone were no better than predicting none, and Fe, Co and Ni on silica came out about 1 J/m² too low. So the least change is supported only for a change of metal. A single contact angle, fitted to all pairs, does better, at 0.60. Pairs that reacted in the laboratory were left out, though some are allowed here, such as Ti on MgO. The angle was not scored, and the height and the barrier are unchecked. Three pairs that were found later, on Y₂O₃ and BaTiO₃, were missed by 0.4 to 0.6 J/m², and leave those figures nearly as they are. Only 16 of the listed crystals were compared, so the rest are unchecked, as are films of Sb, Bi and compounds.", "properties": {"work of adhesion": {"bar": "missed, with an error in a change of 0.73 J/m² where at most 0.45 was allowed, and 73% of signs right where 80% were needed", "least_change_taken_as_resolved": "0.8 J/m²"}}, "failed": {"a work of adhesion's change between two substrates": "an error in a change of 0.68 J/m², against a bar of 0.45 and 0.60 for predicting no change"}}, "warnings": ["The pair was screened for reactions by a potential with no spin, which can miss this metal's."], "work_of_adhesion_J_per_m2": 1.33, "work_to_part_J_per_m2": 1.33, "work_to_part_before_sides_relax_J_per_m2": 1.84, "work_to_part_by_PET_MAD_J_per_m2": 0.83, "given_back_as_sides_relax_J_per_m2": {"film": 0.06, "ceramic": 0.44}, "contact_angle_degrees": 123, "metal_surface_energy_J_per_m2": 2.91, "ceramic_surface_energy_mean_of_both_faces_J_per_m2": 1.37, "first_layer_above_highest_ceramic_atom_angstrom": 1.65, "first_layer_to_nearest_ceramic_atom": {"Ni–O": {"least_angstrom": 1.97, "mean_angstrom": 2.45, "film_atoms": 13, "film_atoms_near_the_least": 7, "near_means_within_angstrom": 0.35}, "Ni–Hf": {"least_angstrom": 2.94, "mean_angstrom": 3.41, "film_atoms": 13, "film_atoms_near_the_least": 4, "near_means_within_angstrom": 0.35}, "Ni–Si": {"least_angstrom": 2.9, "mean_angstrom": 3.39, "film_atoms": 13, "film_atoms_near_the_least": 3, "near_means_within_angstrom": 0.35}}, "in_the_top_angstrom_of_a_cell_of_the_bare_face": "2 O", "area_angstrom2": 78.3, "film_principal_strains": [0.0508, -0.0456], "angle_as_laid_between_film_shortest_in_plane_bond_and_face_shortest_repeat_degrees": 12.4, "k_mesh": [3, 3, 1], "electron_barrier_with_HSE06_edges_eV": 2.79, "ceramic_HSE06_gap_on_its_mesh_eV": 7.3, "barrier_range_over_the_middle_atoms_eV": 0.38, "barrier_definition": "The bulk's HSE06 conduction edge, lined up on the electrostatic potential at the slab's middle atoms, less the slab's r²SCAN+rVV10 Fermi level. The range is the span of those atoms' line-ups. That span is between single sites of a thin, relaxed slab, and isn't the mean's error. In 173 test designs the innermost atoms alone moved the mean by at most about 0.25 eV.", "bulk_HSE06_and_r2SCAN_edges_seconds_on_16_CPUs": 36, "structure_relaxed_by_PET_MAD": {"cell_angstrom": [[5.964, 6.567, 0.0], [-5.964, 6.567, 0.0], [0.0, 0.0, 26.746]], "elements": ["O", "O", "O", "O", "Hf", "Hf", "Si", "Si", "O", "O", "O", "O", "Hf", "Hf", "Si", "Si", "O", "O", "O", "O", "O", "O", "O", "O", "O", "O", "O", "O", "Hf", "Hf", "Si", "Si", "O", "O", "O", "O", "Hf", "Hf", "Si", "Si", "O", "O", "O", "O", "O", "O", "O", "O", "O", "O", "O", "O", "Hf", "Hf", "O", "O", "Si", "Si", "O", "O", "Hf", "Hf", "Si", "Si", "O", "O", "O", "O", "O", "O", "O", "O", "Ni", "Ni", "Ni", "Ni", "Ni", "Ni", "Ni", "Ni", "Ni", "Ni", "Ni", "Ni", "Ni", "Ni", "Ni", "Ni", "Ni", "Ni", "Ni", "Ni", "Ni", "Ni", "Ni", "Ni", "Ni", "Ni", "Ni", "Ni", "Ni", "Ni", "Ni", "Ni", "Ni", "Ni", "Ni", "Ni", "Ni", "Ni", "Ni", "Ni", "Ni", "Ni", "Ni", "Ni", "Ni", "Ni", "Ni", "Ni", "Ni", "Ni", "Ni", "Ni"], "positions_angstrom": [[-3.484, 8.208, 5.5], [2.48, 8.208, 5.5], [3.483, 4.925, 5.5], [-2.481, 4.925, 5.5], [-0.808, 11.491, 6.723], [-0.808, 4.925, 6.723], [-2.275, 8.208, 6.557], [3.689, 8.208, 6.557], [-1.126, 9.391, 6.553], [-1.126, 2.825, 6.553], [-1.126, 7.025, 6.553], [4.838, 7.025, 6.553], [0.808, 1.642, 6.723], [0.808, 8.208, 6.723], [2.274, 4.925, 6.557], [-3.69, 4.925, 6.557], [1.126, 6.108, 6.553], [-4.838, 6.108, 6.553], [1.126, 3.742, 6.553], [1.126, 10.308, 6.553], [-3.259, 8.208, 7.901], [2.705, 8.208, 7.901], [3.259, 4.925, 7.901], [-2.705, 4.925, 7.901], [-0.346, 11.492, 8.747], [-0.346, 4.925, 8.747], [0.346, 1.642, 8.747], [0.346, 8.208, 8.747], [-3.728, 8.208, 9.956], [2.237, 8.208, 9.956], [0.746, 4.925, 9.956], [0.746, 11.492, 9.956], [1.82, 6.139, 9.956], [-4.144, 6.139, 9.956], [1.82, 3.711, 9.956], [1.82, 10.277, 9.956], [3.728, 4.925, 9.956], [-2.236, 4.925, 9.956], [-0.745, 8.208, 9.956], [-0.745, 1.642, 9.956], [-1.82, 9.423, 9.956], [-1.82, 2.856, 9.956], [-1.82, 6.994, 9.956], [4.144, 6.994, 9.956], [-0.309, 11.481, 11.202], [-0.326, 4.918, 11.189], [0.325, 1.651, 11.19], [0.309, 8.221, 11.202], [-3.305, 8.212, 12.051], [2.637, 8.235, 12.046], [3.328, 4.902, 12.049], [-2.66, 4.924, 12.05], [-0.747, 11.502, 13.25], [-0.742, 4.924, 13.241], [-1.165, 9.423, 13.331], [-1.168, 2.854, 13.259], [-2.243, 8.204, 13.276], [3.726, 8.198, 13.247], [-1.145, 7.007, 13.27], [4.822, 7.005, 13.193], [0.742, 1.643, 13.242], [0.747, 8.2, 13.248], [2.237, 4.936, 13.25], [-3.721, 4.929, 13.276], [1.143, 6.13, 13.194], [-4.817, 6.129, 13.271], [1.167, 3.713, 13.258], [1.163, 10.279, 13.331], [-3.36, 8.145, 14.46], [2.646, 8.112, 14.455], [3.315, 5.024, 14.458], [-2.599, 4.99, 14.454], [4.453, 18.48, 16.017], [0.199, 15.172, 16.117], [-2.047, 14.593, 16.109], [2.038, 18.266, 16.11], [-0.209, 17.682, 16.117], [-2.503, 17.132, 16.1], [-4.914, 16.874, 16.067], [1.506, 20.94, 16.022], [-0.634, 20.111, 16.089], [-2.987, 19.713, 16.053], [0.627, 12.745, 16.089], [-1.062, 22.545, 16.07], [2.489, 15.722, 16.096], [-0.248, 11.133, 17.813], [1.601, 14.16, 17.791], [-0.708, 13.639, 17.797], [3.444, 17.134, 17.781], [1.149, 16.681, 17.795], [-1.161, 16.173, 17.795], [-3.458, 15.722, 17.782], [2.977, 19.712, 17.776], [0.698, 19.212, 17.796], [-1.614, 18.696, 17.789], [-3.915, 18.235, 17.778], [0.236, 21.719, 17.813], [-2.062, 21.187, 17.779], [4.352, 18.7, 19.513], [0.223, 15.164, 19.513], [-2.071, 14.658, 19.513], [2.058, 18.194, 19.513], [-0.236, 17.689, 19.513], [-2.53, 17.184, 19.513], [-4.823, 16.679, 19.513], [1.6, 20.72, 19.513], [-0.694, 20.215, 19.513], [-2.988, 19.71, 19.513], [0.682, 12.638, 19.513], [-1.153, 22.74, 19.513], [2.517, 15.669, 19.513], [-0.236, 11.123, 21.246], [1.6, 14.153, 21.246], [-0.694, 13.648, 21.246], [3.435, 17.184, 21.246], [1.141, 16.679, 21.246], [-1.153, 16.174, 21.246], [-3.447, 15.669, 21.246], [2.976, 19.71, 21.246], [0.682, 19.205, 21.246], [-1.612, 18.7, 21.246], [-3.906, 18.194, 21.246], [0.223, 21.73, 21.246], [-2.071, 21.225, 21.246]]}, "structure_relaxed_by_DFT": {"cell_angstrom": [[5.964, 6.567, 0.0], [-5.964, 6.567, 0.0], [0.0, 0.0, 26.746]], "elements": ["O", "O", "O", "O", "Hf", "Hf", "Si", "Si", "O", "O", "O", "O", "Hf", "Hf", "Si", "Si", "O", "O", "O", "O", "O", "O", "O", "O", "O", "O", "O", "O", "Hf", "Hf", "Si", "Si", "O", "O", "O", "O", "Hf", "Hf", "Si", "Si", "O", "O", "O", "O", "O", "O", "O", "O", "O", "O", "O", "O", "Hf", "Hf", "O", "O", "Si", "Si", "O", "O", "Hf", "Hf", "Si", "Si", "O", "O", "O", "O", "O", "O", "O", "O", "Ni", "Ni", "Ni", "Ni", "Ni", "Ni", "Ni", "Ni", "Ni", "Ni", "Ni", "Ni", "Ni", "Ni", "Ni", "Ni", "Ni", "Ni", "Ni", "Ni", "Ni", "Ni", "Ni", "Ni", "Ni", "Ni", "Ni", "Ni", "Ni", "Ni", "Ni", "Ni", "Ni", "Ni", "Ni", "Ni", "Ni", "Ni", "Ni", "Ni", "Ni", "Ni", "Ni", "Ni", "Ni", "Ni", "Ni", "Ni", "Ni", "Ni", "Ni", "Ni"], "positions_angstrom": [[-3.484, 8.208, 5.5], [2.48, 8.208, 5.5], [3.483, 4.925, 5.5], [-2.481, 4.925, 5.5], [-0.808, 11.491, 6.723], [-0.808, 4.925, 6.723], [-2.275, 8.208, 6.557], [3.689, 8.208, 6.557], [-1.126, 9.391, 6.553], [-1.126, 2.825, 6.553], [-1.126, 7.025, 6.553], [4.838, 7.025, 6.553], [0.808, 1.642, 6.723], [0.808, 8.208, 6.723], [2.274, 4.925, 6.557], [-3.69, 4.925, 6.557], [1.126, 6.108, 6.553], [-4.838, 6.108, 6.553], [1.126, 3.742, 6.553], [1.126, 10.308, 6.553], [-3.259, 8.208, 7.901], [2.705, 8.208, 7.901], [3.259, 4.925, 7.901], [-2.705, 4.925, 7.901], [-0.346, 11.492, 8.747], [-0.346, 4.925, 8.747], [0.346, 1.642, 8.747], [0.346, 8.208, 8.747], [-3.728, 8.208, 9.956], [2.237, 8.208, 9.956], [0.746, 4.925, 9.956], [0.746, 11.492, 9.956], [1.82, 6.139, 9.956], [-4.144, 6.139, 9.956], [1.82, 3.711, 9.956], [1.82, 10.277, 9.956], [3.728, 4.925, 9.956], [-2.236, 4.925, 9.956], [-0.745, 8.208, 9.956], [-0.745, 1.642, 9.956], [-1.82, 9.423, 9.956], [-1.82, 2.856, 9.956], [-1.82, 6.994, 9.956], [4.144, 6.994, 9.956], [-0.322, 11.474, 11.179], [-0.335, 4.915, 11.17], [0.337, 1.65, 11.17], [0.322, 8.226, 11.18], [-3.301, 8.222, 12.022], [2.635, 8.232, 12.015], [3.331, 4.898, 12.016], [-2.663, 4.913, 12.016], [-0.756, 11.508, 13.244], [-0.739, 4.924, 13.259], [-1.167, 9.427, 13.306], [-1.176, 2.862, 13.21], [-2.231, 8.198, 13.237], [3.73, 8.197, 13.21], [-1.133, 7.004, 13.199], [4.82, 7.002, 13.136], [0.74, 1.641, 13.26], [0.758, 8.193, 13.244], [2.237, 4.938, 13.213], [-3.732, 4.933, 13.231], [1.146, 6.132, 13.137], [-4.829, 6.128, 13.2], [1.182, 3.703, 13.218], [1.166, 10.272, 13.297], [-3.337, 8.08, 14.431], [2.656, 8.099, 14.423], [3.313, 5.046, 14.424], [-2.621, 5.039, 14.418], [4.417, 18.597, 16.041], [0.2, 15.183, 16.122], [-2.034, 14.646, 16.098], [2.031, 18.209, 16.098], [-0.203, 17.67, 16.123], [-2.49, 17.133, 16.091], [-4.875, 16.782, 16.129], [1.546, 20.821, 16.04], [-0.632, 20.149, 16.093], [-2.986, 19.719, 15.925], [0.628, 12.704, 16.094], [-1.092, 22.637, 16.125], [2.485, 15.726, 16.088], [-0.241, 11.138, 17.815], [1.603, 14.133, 17.76], [-0.713, 13.649, 17.796], [3.447, 17.14, 17.781], [1.156, 16.663, 17.809], [-1.159, 16.194, 17.809], [-3.451, 15.717, 17.781], [2.982, 19.711, 17.773], [0.712, 19.21, 17.795], [-1.608, 18.727, 17.757], [-3.901, 18.244, 17.756], [0.238, 21.718, 17.814], [-2.066, 21.183, 17.757], [4.356, 18.701, 19.536], [0.228, 15.166, 19.536], [-2.066, 14.66, 19.536], [2.063, 18.196, 19.536], [-0.231, 17.691, 19.536], [-2.525, 17.186, 19.536], [-4.819, 16.681, 19.536], [1.604, 20.722, 19.536], [-0.69, 20.217, 19.536], [-2.984, 19.712, 19.536], [0.686, 12.64, 19.536], [-1.149, 22.742, 19.536], [2.521, 15.671, 19.536], [-0.231, 11.124, 21.269], [1.604, 14.155, 21.269], [-0.69, 13.65, 21.269], [3.439, 17.186, 21.269], [1.145, 16.681, 21.269], [-1.149, 16.176, 21.269], [-3.443, 15.671, 21.269], [2.98, 19.712, 21.269], [0.686, 19.206, 21.269], [-1.608, 18.701, 21.269], [-3.902, 18.196, 21.269], [0.228, 21.732, 21.269], [-2.066, 21.227, 21.269]]}, "run_times": ["search of a film's placings with PET-MAD (124 atoms): 191 s on 16 vCPUs (AMD EPYC).", "r²SCAN+rVV10 relaxation of a slab (124 atoms): 905 s on 60 vCPUs (Intel Xeon).", "r²SCAN+rVV10 relaxation of a slab, 4 runs (52 to 72 atoms): 33 to 1,119 s each on 16 vCPUs (AMD EPYC, Intel Xeon).", "r²SCAN+rVV10 levels of a slab (124 atoms): 335 s on 60 vCPUs (Intel Xeon)."]}